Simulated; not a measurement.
{"title": "BH₂* → BH* + H*, at two bonded surface atoms (Si–BH₂ and bare C) on otherwise H-covered 4H-SiC(11-20)", "sort": "decomposition of an adsorbed fragment", "process": "epitaxy on 4H-SiC from the vapour, or its doping, pretreatment or contamination", "equation": "BH₂* → BH* + H*", "surface": "H-covered 4H-SiC(11-20): the unreconstructed a-plane. Each dangling bond bears H, except at the reacting site. The site is two bonded surface atoms (Si and C), of which the first bears BH₂ and the second nothing. What it costs to uncover a site isn't counted. In the equation, * marks a group on the surface.", "series": [{"series": "decomposition of an adsorbed fragment, as the reaction changes (crystal: 4H-SiC; face: (11-20); cover of the other sites: H; site: two bonded surface atoms; other atom's group: nothing)", "what_changes": "the reaction", "here": "BH₂* → BH* + H*, at two bonded surface atoms (Si–BH₂ and bare C)"}, {"series": "decomposition of an adsorbed fragment, as the face changes (reaction: BH₂* → BH* + H*; crystal: 4H-SiC; cover of the other sites: H; other atom's group: nothing)", "what_changes": "the face", "here": "(11-20), at two bonded surface atoms (Si–BH₂ and bare C)"}], "method": {"slab": "The slab has 5 atomic layers, and was built at the bulk's r²SCAN+rVV10 lattice constants. Its lowest layer is held, as is the underside's ending of H. The top's reconstruction and cover were chosen, and weren't tested against others. For this record DFT relaxed all but the 32 held atoms of the slab's 113 (BSi₄₀C₄₀H₃₂), in a periodic cell of 10.65 by 10.07 Å at 90° (1.07 nm²) that is 22.5 Å high.", "dft": "Plane-wave PAW DFT in our DFT code, with a cutoff of 510 eV (around which the plane waves fade out), a 2×2 mesh of k-points shifted from Γ by 0.5 and 0.5 of a step, Gaussian smearing of 0.02 eV and a dipole correction. Structures were converged on r²SCAN+rVV10's own forces, to 0.03 eV/Å unless a doubt says otherwise, by our optimiser, in which a learned potential only chooses the next point. Each energy is then a single point with a search for lower electronic states, magnetic ones included. The values in HSE06-D3(BJ), rev-vdW-DF2, RPBE and ωB97M-V are such single points on r²SCAN+rVV10's structures, and not those methods' own minima or saddles. RPBE has no dispersion term, so can put a state that dispersion binds, as it does a large adsorbed molecule, far too high.", "search": "Paths were searched with the potential PET-MAD (PET-MAD-S 1.6, learned from r²SCAN without spin), with D3(BJ) added. From 1 choice of reacting atoms it relaxed 96 poses with the bonds half made, tried to climb from 3 of them to saddles, and drove the bonds from 10 other starts, and found 9 paths, repeats included. 2 of the lowest paths were then tried in DFT. The record gives one that runs downhill from the gas if there is one, and otherwise the lowest, preferring those without side reactions. Each saddle has a negative curvature in DFT, and was followed down on both sides. A lower path, or another reaction altogether, may exist.", "clusters": "A value “on a cluster” is the slab's in ωB97M-V, plus the named method's less ωB97M-V's on C3H14BSi3, which is cut from each structure around the reacting atoms, with H on its 10 cut bonds. A gas is its own cluster. Those runs are our DFT code's, all-electron and scalar-relativistic, with the functionals in x2c-TZVPPall with added diffuse functions, and with no counterpoise correction. CCSD(T) is on restricted Hartree–Fock orbitals, with a frozen core and frozen natural orbitals, in x2c-TZVPPall, and MP2 adds the step to x2c-QZVPPall with diffuse functions, without extrapolating. Whatever the cluster leaves out, such as most of a molecule's binding by dispersion, stays the hybrid's. As a test of the cut, the change from r²SCAN+rVV10 to ωB97M-V in the barrier differs by 0.01 eV between cluster and slab, or 0% of that value.", "zero_point_terms": "They are harmonic, from the vibrations of 8 atoms at and around the reacting bonds, with all the others held. Each is for r²SCAN+rVV10's own states, and needn't suit a method whose value is between others.", "warnings": "The optimiser's points go through the program's interface for dynamics, which can warn of a trajectory's energy whenever the search jumps to an unrelated structure. A real change of electronic state at a given structure shows against its single point, and is then listed as a doubt."}, "known_errors": ["This sort of step missed our check against measurements. Against a barrier that we estimated from the measured lifetime of SiH₃ on Si(001) and an assumed prefactor, with zero-point terms added and the lowest of our mechanisms, r²SCAN+rVV10 was 0.34 eV too low (36% of its size). On the same structures the error was 0.34 eV (37%) in HSE06-D3(BJ), 0.53 eV (56%) in rev-vdW-DF2, 0.40 eV (43%) in RPBE.", "In 94 random steps of this kind, a second search with two to four times the tries found a path more than 0.1 eV lower, or one with no barrier, in 6, where barriers averaged 1.0 eV. Six slower ones hadn't ended, and neither search can find a mechanism that wasn't among its routes.", "On our structures, mostly of non-metals, VASP's single points repeated 133 of r²SCAN+rVV10's barriers to 0.008 eV on average (1% of their mean size), and 159 reaction energies to 0.012 eV (1%). A finer k-mesh moved such values by under 0.01 eV on average (under 1%), and by 0.17 eV at most.", "Energies are electronic ones, extrapolated to no smearing, with no zero-point, thermal or entropy terms and no spin–orbit coupling. They hold for this slab and coverage, and the slab's size wasn't varied for this case."], "doubts": ["Some of these results are doubtful; see the notes after them."], "reacting_bonds": {"site_and_mechanism": "the group's H moves to a surface C atom that is bonded to its site", "bonds_to_form": ["H112–C8"], "bonds_to_break": ["B111–H112"]}, "outcome": "One saddle was found on the path.", "values": [{"quantity": "barrier", "definition": "The energy of the saddle less that of the path's start.", "eV": {"r²SCAN+rVV10": 1.92, "CCSD(T) on a cluster": 2.12, "HSE06-D3(BJ)": 1.93, "rev-vdW-DF2": 1.89, "RPBE": 1.84, "ωB97M-V": 2.07}, "agreement": "The slab's 4 methods with dispersion span 0.18 eV, or 9% of r²SCAN+rVV10's value.", "zero_point_term_to_add_eV": {"r²SCAN+rVV10": -0.09}}, {"quantity": "reverse barrier", "definition": "The energy of the saddle less that of the path's end.", "eV": {"r²SCAN+rVV10": 1.04, "CCSD(T) on a cluster": 1.25, "HSE06-D3(BJ)": 1.07, "rev-vdW-DF2": 0.96, "RPBE": 0.97, "ωB97M-V": 1.17}, "agreement": "The slab's 4 methods with dispersion span 0.21 eV, or 20% of r²SCAN+rVV10's value.", "zero_point_term_to_add_eV": {"r²SCAN+rVV10": -0.05}}, {"quantity": "reaction energy", "definition": "The energy of the path's end less that of the surface before the step. It's negative where the step releases energy. The product is the minimum in which this path ends, and may not be the lowest.", "eV": {"r²SCAN+rVV10": -0.03, "CCSD(T) on a cluster": -0.07, "HSE06-D3(BJ)": -0.1, "rev-vdW-DF2": -0.01, "RPBE": 0.05, "ωB97M-V": -0.03}, "agreement": "The slab's 4 methods with dispersion agree on the sign, and span 0.09 eV.", "zero_point_term_to_add_eV": {"r²SCAN+rVV10": 0.02}}], "rate_constants": {"about": "log₁₀ of rates in s⁻¹ over one saddle at one site, by harmonic transition-state theory. Each takes its method's energies, and r²SCAN+rVV10's quantum vibrations of the atoms that the zero-point terms cover, with those under 50 cm⁻¹ raised to that. The spread is that of the methods with dispersion. It isn't the whole error, since tunnelling, other paths, anharmonic motion and the other atoms' entropy are left out. None is given where a barrier is too low for the theory, or from a molecule that the method binds by under 3kT. They haven't been checked against measurements, and aren't rates of growth or etching.", "tables": [{"of": "From the path's start over the saddle.", "rates": [{"celsius": 1100, "log10_per_second": {"r²SCAN+rVV10": 6.4, "CCSD(T) on a cluster": 5.6, "HSE06-D3(BJ)": 6.3, "rev-vdW-DF2": 6.5, "RPBE": 6.6, "ωB97M-V": 5.8}, "spread_in_decades": 0.9}, {"celsius": 1350, "log10_per_second": {"r²SCAN+rVV10": 7.4, "CCSD(T) on a cluster": 6.8, "HSE06-D3(BJ)": 7.4, "rev-vdW-DF2": 7.5, "RPBE": 7.7, "ωB97M-V": 6.9}, "spread_in_decades": 0.7}, {"celsius": 1600, "log10_per_second": {"r²SCAN+rVV10": 8.2, "CCSD(T) on a cluster": 7.7, "HSE06-D3(BJ)": 8.2, "rev-vdW-DF2": 8.3, "RPBE": 8.4, "ωB97M-V": 7.8}, "spread_in_decades": 0.6}]}, {"of": "Backwards from the path's end over the saddle.", "rates": [{"celsius": 1100, "log10_per_second": {"r²SCAN+rVV10": 8.7, "CCSD(T) on a cluster": 7.9, "HSE06-D3(BJ)": 8.6, "rev-vdW-DF2": 9.0, "RPBE": 9.0, "ωB97M-V": 8.2}, "spread_in_decades": 1.1}, {"celsius": 1350, "log10_per_second": {"r²SCAN+rVV10": 9.3, "CCSD(T) on a cluster": 8.6, "HSE06-D3(BJ)": 9.2, "rev-vdW-DF2": 9.5, "RPBE": 9.5, "ωB97M-V": 8.9}, "spread_in_decades": 0.9}, {"celsius": 1600, "log10_per_second": {"r²SCAN+rVV10": 9.7, "CCSD(T) on a cluster": 9.1, "HSE06-D3(BJ)": 9.6, "rev-vdW-DF2": 9.9, "RPBE": 9.9, "ωB97M-V": 9.3}, "spread_in_decades": 0.8}]}]}, "states": {"about": "All of these are r²SCAN+rVV10's, unless a key names another method. An atom's number is its place in the cell, and a bonded neighbour is any atom within about 1.3 times the sum of the covalent radii, which at a saddle can be a mere contact. Energies count from the surface before the step, with any arriving gas far away. An imaginary wavenumber is from DFT's curvature along a direction that the optimiser's model gave, so its size is a lower limit. Stiff vibrations are the harmonic ones above 1300 cm⁻¹, of the atoms around the reacting bonds alone. Atoms' moments are Hirshfeld's. A slab's gap and edges are those of the whole thin slab at its k-points, surface states and underside included, so they aren't the material's own. Those points omit Γ, so they can overstate even the slab's gap, and serve only to compare states. The dipole is the whole cell's, and is positive where its positive end is on top.", "in_order": [{"state": "the surface before the step", "is": "a minimum", "energy_eV": 0.0, "lengths_Å": {"H112–C8": 4.07, "B111–H112": 1.19}, "stiff_vibrations_per_cm": [2116, 2558, 2639], "bonded_neighbours_Å": {"C8": "Si6 1.83, Si26 1.84, Si9 1.85", "B111": "H112 1.19, H113 1.20, Si9 2.01", "H112": "B111 1.19"}, "bader_charges_e": {"C8": -2.28, "B111": 0.65, "H112": -0.64}, "moments_muB": {"cell": 1.0, "C8": 0.6}, "gap_eV": {"r²SCAN+rVV10": 1.78, "HSE06-D3(BJ)": 2.47}, "band_edges_from_the_vacuum_eV": {"r²SCAN+rVV10": {"highest_filled": -5.58, "lowest_empty": -3.8}, "HSE06-D3(BJ)": {"highest_filled": -5.95, "lowest_empty": -3.48}}, "dipole_e_Å": -0.06}, {"state": "the path's start", "is": "a minimum", "energy_eV": -0.91, "lengths_Å": {"H112–C8": 2.41, "B111–H112": 1.2}, "stiff_vibrations_per_cm": [2154, 2541, 2594], "bonded_neighbours_Å": {"C8": "B111 1.55, Si6 1.88, Si9 1.88, Si26 1.90", "B111": "H112 1.20, H113 1.20, C8 1.55", "H112": "B111 1.20"}, "bader_charges_e": {"C8": -2.84, "B111": 1.95, "H112": -0.66}, "moments_muB": {"cell": 1.0, "Si9": 0.58}, "gap_eV": {"r²SCAN+rVV10": 1.92, "HSE06-D3(BJ)": 2.35}, "dipole_e_Å": -0.11, "other_bonds_since_the_reactants": "C8–B111 formed, and Si9–B111 parted"}, {"state": "the saddle", "is": "a saddle", "energy_eV": 1.01, "lengths_Å": {"H112–C8": 1.47, "B111–H112": 1.31}, "angles_deg": {"B111–H112–C8": 80}, "imaginary_wavenumber_per_cm": 1137, "stiff_vibrations_per_cm": [2076, 2212, 2689], "bonded_neighbours_Å": {"C8": "B111 1.79, Si6 1.87, Si26 1.88, Si9 1.93", "B111": "H113 1.18, H112 1.31, C8 1.79, Si9 1.91", "H112": "B111 1.31"}, "bader_charges_e": {"C8": -2.23, "B111": 0.5, "H112": -0.27}, "moments_muB": {"cell": 1.0, "B111": 0.36, "C8": 0.26}, "gap_eV": {"r²SCAN+rVV10": 1.54, "HSE06-D3(BJ)": 2.09}, "dipole_e_Å": -0.15}, {"state": "the path's end", "is": "a minimum", "energy_eV": -0.03, "lengths_Å": {"H112–C8": 1.1, "B111–H112": 3.22}, "stiff_vibrations_per_cm": [2124, 2650, 3023], "bonded_neighbours_Å": {"C8": "H112 1.10, Si6 1.86, Si26 1.87, Si9 1.87", "B111": "H113 1.19, Si9 1.97", "H112": "C8 1.10"}, "bader_charges_e": {"C8": -2.21, "B111": 0.0, "H112": 0.03}, "moments_muB": {"cell": 1.0, "B111": 0.67}, "gap_eV": {"r²SCAN+rVV10": 1.51, "HSE06-D3(BJ)": 2.23}, "dipole_e_Å": -0.03}]}, "structures": {"about": "Positions in Å of the reacting groups and the atoms that hold them, with the vacuum along +z. The slab is periodic in its plane, so two bonded atoms may be printed a cell apart. The minima and saddles are r²SCAN+rVV10's.", "the path's start": "Si6 6.22 2.51 13.32; C8 6.19 4.38 13.39; Si9 4.44 5.06 13.32; Si26 7.11 5.03 11.85; B111 6.56 4.58 14.88; H112 6.03 5.41 15.56; H113 7.26 3.80 15.46", "the saddle": "Si6 6.23 2.45 13.31; C8 6.17 4.33 13.32; Si9 4.40 5.11 13.33; Si26 7.11 5.03 11.86; B111 5.30 4.45 14.88; H112 6.46 4.99 14.60; H113 5.37 3.63 15.73", "the path's end": "Si6 6.22 2.53 13.33; C8 6.20 4.39 13.30; Si9 4.45 5.05 13.37; Si26 7.11 5.04 11.80; B111 3.64 4.74 15.14; H112 6.72 4.73 14.21; H113 3.98 4.81 16.28"}, "notes_on_the_results": {"doubts": ["As relaxed, the path's start differs from the surface as it was built and described: it has gained 1 C–B bond.", "By the path's start, Si9–B111 parted too. The equation doesn't show that, and the energies include it."]}, "run_times": ["relaxations with the learned potential PET-MAD and D3(BJ) (113 atoms): 42 s on 8 vCPUs (Intel Xeon).", "search for the step's paths with the learned potential PET-MAD and D3(BJ) (113 atoms): 2,060 s on 16 vCPUs (AMD EPYC).", "r²SCAN+rVV10 relaxation in our DFT code, with the learned potential PET-MAD choosing the steps (113 atoms): 283 s on 16 vCPUs (Intel Xeon 6975P-C).", "r²SCAN+rVV10 single point in our DFT code, with a search for lower electronic states, 4 runs (113 atoms): 77 to 151 s each on 16 vCPUs (AMD EPYC).", "r²SCAN+rVV10 search for saddles and their ends in our DFT code, with the learned potential PET-MAD choosing the steps (113 atoms): 1,235 s on 16 vCPUs (AMD EPYC).", "rev-vdW-DF2 single point in our DFT code, with a search for lower electronic states (113 atoms): 58 s on 16 vCPUs (AMD EPYC).", "RPBE single point in our DFT code, with a search for lower electronic states (113 atoms): 98 s on 16 vCPUs (Intel Xeon).", "HSE06-D3(BJ) single point in our DFT code, with a search for lower electronic states (113 atoms): 224 s on 16 vCPUs (AMD EPYC).", "ωB97M-V single point in our DFT code, with a search for lower electronic states (113 atoms): 844 s on 16 vCPUs (AMD EPYC).", "rev-vdW-DF2 single points on 3 structures in our DFT code, with a search for lower electronic states (113 atoms): 294 s on 16 vCPUs (Intel Xeon).", "RPBE single points on 3 structures in our DFT code, with a search for lower electronic states (113 atoms): 234 s on 16 vCPUs (AMD EPYC).", "HSE06-D3(BJ) single points on 3 structures in our DFT code, with a search for lower electronic states (113 atoms): 806 s on 16 vCPUs (AMD EPYC).", "ωB97M-V single points on 3 structures in our DFT code, with a search for lower electronic states (113 atoms): 6,313 s on 16 vCPUs (Intel Xeon).", "r²SCAN+rVV10 force constants by finite differences in our DFT code, 4 runs (113 atoms): 591 to 893 s each on 16 vCPUs (AMD EPYC, Intel Xeon).", "single points of a molecule or a capped cluster in HSE06-D3(BJ), ωB97M-V, r²SCAN+rVV10, in a triple-zeta basis, in our DFT code, 4 runs (21 atoms): 31 to 99 s each on 8 vCPUs (Intel Xeon).", "CCSD(T) of a molecule or a capped cluster in a triple-zeta basis, with MP2 in a quadruple-zeta one, in our DFT code, 4 runs (21 atoms): 206 to 1,297 s each on 16 vCPUs (AMD EPYC, Intel Xeon)."]}